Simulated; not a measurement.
{"formula": "Cu2MgAlTe4", "space_group": "I-42m", "property": "plasma frequency and Fermi velocity", "method": {"name": "r²SCAN+rVV10", "program": "The DFT code and BoltzTraP2 26.3.1", "known_error": "In our tests on 28 metals, its plasma frequencies missed the measured ones by 13% in the median and were mostly too high, most of all in the magnets Fe and FeSn, at 1.7 and 2.6 times the measured."}, "notes": ["BoltzTraP2 interpolated the bands from 100 irreducible k-points. The sums over the Fermi surface are at 300 K, without spin–orbit coupling. The plasma frequency is Drude's, unscreened. All electrons are taken to have one mean free path λ, which isn't calculated. Correlations that make electrons heavier are left out."], "values": {"plasma_frequency_eV": 2.67, "rms_fermi_velocity_1e5_m_per_s": 3.44, "resistivity_times_mean_free_path_1e-16_ohm_m2": 26.9, "lowest_plasma_frequency_eV": 2.39, "highest_plasma_frequency_eV": 2.8, "resistivity_times_mean_free_path_along_best_axis_1e-16_ohm_m2": 25.0, "resistivity_times_mean_free_path_along_worst_axis_1e-16_ohm_m2": 31.5}, "structure": {"cell": {"a": 6.069, "c": 12.146}, "sites": [["Cu", "4d", 0, 0.5, 0.25], ["Mg", "2a", 0, 0, 0], ["Al", "2b", 0, 0, 0.5], ["Te", "8i", 0.2399, 0.2399, 0.3658]], "relaxed_in": "r²SCAN+rVV10", "starting_structure": "a calculated one from the Alexandria database"}, "ground_state": {"method": "r²SCAN+rVV10", "program": "dft", "energy_above_hull_meV_per_atom": 46, "magnetic_order": "none"}, "notes_on_the_results": {"notes": ["The plasma frequency is 2.80 eV in the ab plane and 2.39 along c, with a root mean square of 2.67. On their own k-mesh, these sums have 0.65 states per eV and atom at the Fermi level.", "The resistivity times λ is 25.0 × 10⁻¹⁶ Ω m² in the ab plane and 31.5 along c, with a harmonic mean of 26.9."]}, "run_times": {"this_property": ["r²SCAN+rVV10 single point with band energies (8 atoms, 200 k-points, bands at 46 k-points): 33 s on 4 vCPUs (Intel Xeon).", "r²SCAN+rVV10 single point with band energies, 2 runs (8 atoms, 200 k-points): 29 s (bands at 100 k-points) and 31 s (bands at 320 k-points) on 16 vCPUs (Intel Xeon).", "BoltzTraP2, band interpolation and Boltzmann transport, 2 runs (8 atoms, 3 bands): 2 s (100 irreducible k-points) and 3 s (46 irreducible k-points) on 4 vCPUs (Intel Xeon).", "Together these used 19 vCPU-minutes."]}}